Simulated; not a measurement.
{"formula": "Pd5InAl4", "space_group": "P4/mmm", "property": "electric field gradients and quadrupole couplings", "method": {"name": "r²SCAN", "program": "our DFT code", "known_error": "In our tests on 74 crystals, 83 quadrupole couplings of various elements lay typically 10% from the measured ones, and within 25% four times in five, though small ones can be far off."}, "notes": ["The gradients are for atoms at rest. Vzz is the tensor's principal value of largest size. A coupling is the size of eQVzz/h, for the isotope's tabulated quadrupole moment Q (Stone, IAEA, INDC(NDS)-0833, 2021). A site's number counts its element's sites in the structure's order.", "Spin–orbit coupling is left out, which can move the gradients at and beside In. In our tests it moved some heavy elements' by next to nothing, and Bi's in Bi₂Se₃ by over half."], "caution": "Some of these results are doubtful; see the notes after them.", "values": {"sites": {"Pd1": {"Vzz_1e21_V_per_m2": null}, "Pd2": {"Vzz_1e21_V_per_m2": -0.9, "asymmetry": 0.0, "isotope": "105Pd", "quadrupole_coupling_size_MHz": 14.3, "highest_NQR_line_MHz": 4.29}, "Pd3": {"Vzz_1e21_V_per_m2": 0.99, "asymmetry": 0.0, "isotope": "105Pd", "quadrupole_coupling_size_MHz": 15.8, "highest_NQR_line_MHz": 4.75}, "In": {"Vzz_1e21_V_per_m2": -3.81, "asymmetry": 0.0, "isotope": "115In", "quadrupole_coupling_size_MHz": 71.2, "highest_NQR_line_MHz": 11.9}, "Al1": {"Vzz_1e21_V_per_m2": -0.1, "asymmetry": 0.0, "Vzz_axis": "along c", "isotope": "27Al", "quadrupole_coupling_size_MHz": 0.353, "highest_NQR_line_MHz": 0.106}, "Al2": {"Vzz_1e21_V_per_m2": 0.48, "asymmetry": 0.0, "Vzz_axis": "along c", "isotope": "27Al", "quadrupole_coupling_size_MHz": 1.7, "highest_NQR_line_MHz": 0.511}}}, "structure": {"cell": {"a": 3.06, "c": 15.863}, "sites": [["Pd", "1a", 0, 0, 0], ["Pd", "2g", 0, 0, 0.1922], ["Pd", "2g", 0, 0, 0.3793], ["In", "1d", 0.5, 0.5, 0.5], ["Al", "2h", 0.5, 0.5, 0.096], ["Al", "2h", 0.5, 0.5, 0.2885]], "relaxed_in": "r²SCAN", "starting_structure": "a calculated one from the Alexandria database"}, "ground_state": {"method": "r²SCAN", "program": "our DFT code", "energy_above_hull_meV_per_atom": 25, "magnetic_order": "none"}, "notes_on_the_results": {"notes": ["In 10²¹ V/m², Vzz comes out as −0.3 (asymmetry 0.00) at Pd1. That isn't given as a value, since it changes much with the k-points.", "At Al1, a coarser mesh of k-points changes the gradient by 8%.", "By Löwdin's projections, Al1's p orbital along the axis of Vzz holds 0.77 electrons, and the two across it 0.76 each on average; Al2's p orbital along the axis of Vzz holds 0.74 electrons, and the two across it 0.76 each on average. These counts move charge from anions to cations, so they compare only between sites with like neighbours, and to about 0.03 electron. In our tests an imbalance of under 0.2 electron followed the gradient poorly.", "The gradient at Pd2 and Pd3 is what is left of large parts that cancel. In our repeats of gradients over 0.3 × 10²¹ V/m² that passed our other checks, our DFT code's and VASP's sizes differed by over a quarter at 3 of 36 sites of Pd and 12 of 55 of Pt.", "At Pd2, Pd3 and In, a coarser mesh of k-points may change the gradient by up to a quarter, or by 0.04 × 10²¹ V/m² where it is small."]}, "run_times": {"this_property": ["Our DFT code, r²SCAN single point with electric field gradients, 2 runs (10 atoms): 8 s (1,350 k-points) and 17 s (2,700 k-points) on 16 vCPUs (AMD EPYC).", "Our DFT code, r²SCAN single point (10 atoms, 576 k-points): 17 s on 4 vCPUs (AMD EPYC).", "Together these used 7.8 vCPU-minutes."]}}